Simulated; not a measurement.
{"material": "amorphous SiO₂/largely crystalline HfO₂ with an oxide layer of 50% Gd and 50% Sm", "family": "dipole layers between amorphous silica and largely crystalline hafnia", "design": {"dopant": "Sm", "codopant": "Gd", "share": 50}, "added_cations_1e14_per_cm2": {"Gd": 3.63, "Sm": 3.63}, "method": "Learned potentials made this structure. NEP89 quenched the two films, and PET-MAD relaxed them, and then, with every mass set to 25 u, melted the middle of the stack at 5000 K, held it at 3200 K for 4.5 ps, cooled it to 1400 K in 9 ps and then to 100 K, and relaxed it. r²SCAN in VASP at 420 eV (PAW, Γ point, dipole correction) then relaxed it for up to 12 steps, towards 0.12 eV/Å. Atoms tagged 0 stayed where the potentials put them, and those tagged 2 moved as one body. A threshold shift is the vacuum step of a blank, which is the same stack with a layer of HfO₂, less this stack's. The learned potential is poor for open 4f shells, so it melted Y in place of Gd, and only the DFT relaxation tells the two apart. There Gd is trivalent, with its 4f electrons held in the core, so their levels are left out of the gap. The learned potential is poor for open 4f shells, so it melted Y in place of Sm, and only the DFT relaxation tells the two apart. There Sm is trivalent, with its 4f electrons held in the core, so their levels are left out of the gap. Our DFT code has no PAW file of Eu, Gd or Yb with 4f in the core, so VASP calculated these cells. The undoped ones are our DFT code's.", "check_against_measurements": "This method missed its check: for six elements, differences between mean shifts were 0.32 V off, where 0.25 was allowed and predicting no change gives 0.44. That supports a large change's direction, and not its size. The other quantities are unchecked. Measured with Gd alone, in other stacks: about −0.35 V from a cap of unknown dose, though +0.11 V without the gate's silicon overlayer (Caraveo-Frescas et al., Applied Physics Letters, 2012). No measured shift was compared for Sm.", "limits": "There is no silicon channel, gate metal or fixed charge, and the layer was put at the interface by hand. The potentials have no explicit long-range electrostatics. PET-MAD's energies favour large dipoles more than r²SCAN's do, so it probably exaggerates differences between layers. The slab's free faces can set its gap. The melt's height is fixed by an assumed volume for each oxide, which the added thickness mostly repeats.", "note": "This is one small glass. Its step scatters from glass to glass by 0.6 to 1.2 V, depending on the layer, so only the mean of many is a prediction. A state's shares are of its weight inside VASP's PAW spheres, and another division would give other shares.", "caution": "Some of these results are doubtful; see the notes after them.", "zero_of_the_shifts": "The blank only adds HfO₂ to HfO₂, which should shift nothing, yet its vacuum step lies 0.26 ± 0.05 V from that of the stack with no layer, for an unknown cause. So the zero of these shifts is unsure by about that much, and those from the blank were mostly more negative than the measured ones.", "threshold_shift_of_all_cells_V": {"mean": -0.564, "standard_error": 0.083, "cells": 127, "mean_from_the_stack_with_no_layer": -0.296}, "r2SCAN": {"vacuum_step_hafnia_less_silica_eV": 0.029, "slab_gap_eV": 3.578, "highest_filled_state_shares": {"O": 0.95, "Si": 0.0, "Hf": 0.05, "Sm": 0.0, "Gd": 0.0}, "lowest_empty_state_shares": {"O": 0.63, "Si": 0.3, "Hf": 0.03, "Sm": 0.02, "Gd": 0.03}, "threshold_shift_V": -2.415, "largest_force_left_eV_per_angstrom": 0.086, "dopants": {"Gd": {"effective_coordination_number": 5.56, "oxygen_bond_angstrom": 2.299, "share_of_its_oxygens_on_Si": 0.68, "share_of_its_oxygens_on_Hf": 0.42}, "Sm": {"effective_coordination_number": 5.75, "oxygen_bond_angstrom": 2.313, "share_of_its_oxygens_on_Si": 0.43, "share_of_its_oxygens_on_Hf": 0.71}}, "Si_O_Si_bridges": 38, "oxygens_on_one_Si": 19, "O_O_bonds": 0}, "structure_from_the_learned_potentials": {"cell_angstrom": [10.5, 10.5, 29.0], "elements": "O Si Si Si O O O Si O O O Si Si O Si O Si Si Si O Si O O Si O O O Si Si O O O O O Si O O Si O O Si O O O O Si O O Si O O O O Si O Si O O O Si Si O O Si O O O O O O O O Hf O O Hf O O O O Hf O O Hf Hf O Hf O O O Hf O Hf O O O O O Hf O Hf O O O Hf O O Hf O O Hf Hf O O Hf O O O O Hf Hf O O O O Hf O Hf O O Hf O O O Hf O O O Hf O Hf O O Hf O Sm Gd O O Sm O Sm O O Gd O O O O O Gd Sm O Gd", "tags": "11100011111001000110111001011001110001011000001100101011000001110010000121212211121221122211111221212111221211112122221122111122221211222222112111111111111111111111", "positions_angstrom": [[4.622, 4.047, 12.433], [3.794, 4.699, 11.214], [6.786, 6.872, 8.97], [1.159, 3.825, 5.838], [6.919, 7.622, 5.854], [6.469, 1.469, 6.075], [9.918, 4.217, 9.777], [8.209, 4.198, 10.094], [9.618, 9.567, 16.836], [0.484, 0.969, 15.306], [2.18, 4.631, 11.315], [8.874, 3.632, 6.164], [10.361, 4.846, 8.339], [4.866, 8.851, 10.475], [3.841, 4.795, 5.642], [1.033, 4.197, 7.425], [7.846, 0.888, 6.753], [7.152, 1.168, 9.823], [4.31, 10.255, 9.969], [4.77, 3.497, 5.243], [0.487, 5.31, 15.1], [7.875, 0.502, 11.081], [3.328, 0.946, 17.41], [8.081, 8.376, 6.738], [1.217, 0.791, 8.075], [0.364, 2.114, 12.86], [1.856, 8.238, 7.256], [5.855, 7.314, 14.39], [0.336, 0.031, 9.099], [8.982, 2.022, 6.457], [10.392, 9.069, 8.707], [8.353, 4.558, 11.662], [6.628, 7.264, 10.503], [0.032, 3.831, 14.53], [2.26, 1.358, 6.972], [3.602, 4.779, 7.241], [3.718, 9.927, 8.465], [9.566, 0.01, 15.562], [2.317, 4.683, 5.05], [7.501, 2.788, 9.823], [2.641, 9.818, 12.484], [7.567, 8.204, 8.297], [1.594, 2.268, 5.823], [10.159, 4.002, 5.212], [4.715, 6.122, 5.32], [6.066, 3.047, 6.126], [4.287, 6.283, 11.177], [5.523, 0.846, 9.822], [0.318, 7.854, 7.731], [0.245, 6.421, 8.505], [3.125, 0.121, 11.078], [8.157, 9.908, 6.196], [4.48, 4.658, 16.501], [4.162, 3.597, 8.183], [8.473, 1.189, 15.577], [4.656, 7.771, 11.659], [7.372, 3.883, 5.602], [3.384, 2.216, 7.784], [7.768, 0.681, 8.338], [3.17, 9.232, 7.089], [5.41, 7.195, 6.33], [4.153, 4.009, 9.733], [7.566, 5.426, 9.238], [0.876, 2.344, 14.381], [5.585, 6.609, 7.845], [2.811, 0.039, 6.196], [1.011, 9.45, 12.458], [9.612, 7.793, 6.61], [8.996, 4.578, 7.486], [4.389, 8.449, 6.398], [5.712, 3.369, 7.698], [6.522, 7.953, 15.692], [4.061, 0.037, 23.522], [3.99, 9.018, 19.437], [5.534, 0.038, 22.137], [2.641, 10.494, 19.367], [2.769, 8.795, 23.894], [8.054, 7.036, 21.942], [9.444, 4.305, 17.054], [6.823, 8.656, 20.205], [2.596, 10.192, 15.917], [8.057, 3.537, 21.944], [2.366, 2.649, 14.852], [4.062, 3.538, 23.524], [6.646, 5.29, 22.428], [1.508, 8.85, 20.166], [0.304, 5.253, 18.424], [5.529, 7.039, 22.135], [10.462, 1.787, 23.945], [10.462, 8.789, 23.947], [8.19, 2.775, 16.832], [2.954, 0.012, 13.899], [5.297, 5.078, 18.57], [6.884, 1.78, 20.397], [1.495, 5.377, 20.258], [2.808, 0.038, 21.936], [5.209, 8.786, 23.95], [9.228, 8.984, 19.663], [9.314, 3.537, 23.525], [4.46, 6.525, 14.543], [1.395, 5.292, 22.423], [4.247, 3.299, 18.765], [2.014, 1.738, 20.258], [1.518, 9.926, 17.788], [1.399, 1.79, 22.421], [0.278, 7.041, 22.132], [7.168, 3.893, 15.555], [6.649, 1.788, 22.43], [9.796, 6.444, 15.131], [6.922, 6.052, 14.097], [7.982, 3.468, 19.849], [8.056, 7.01, 19.747], [5.534, 3.539, 22.138], [6.771, 5.268, 20.283], [1.398, 8.79, 22.42], [0.283, 0.039, 22.131], [10.46, 5.289, 23.947], [5.207, 5.289, 23.95], [1.532, 7.023, 18.259], [2.732, 3.682, 19.942], [9.311, 7.038, 23.524], [8.06, 0.032, 21.944], [4.021, 5.415, 20.123], [9.308, 5.046, 19.786], [6.913, 3.751, 18.161], [7.833, 0.102, 19.63], [2.806, 3.54, 21.94], [9.316, 0.036, 23.524], [8.02, 5.29, 23.898], [8.023, 1.79, 23.899], [0.114, 8.606, 18.33], [2.766, 5.294, 23.894], [8.809, 1.924, 18.727], [1.487, 3.602, 18.358], [6.647, 8.788, 22.428], [2.802, 7.047, 21.938], [0.281, 3.54, 22.132], [2.77, 1.791, 23.893], [4.059, 7.04, 23.523], [5.21, 1.788, 23.95], [2.977, 7.182, 19.754], [4.187, 6.792, 18.077], [8.02, 8.787, 23.9], [0.362, 7.924, 13.784], [1.344, 5.979, 13.861], [5.618, 8.676, 17.81], [7.971, 6.017, 16.303], [3.317, 8.334, 12.428], [1.532, 8.428, 15.345], [3.041, 6.852, 16.189], [3.967, 8.904, 16.319], [9.651, 0.397, 12.307], [6.812, 6.676, 18.141], [9.428, 6.908, 18.042], [0.303, 4.69, 12.129], [6.791, 10.434, 18.068], [1.426, 5.23, 16.388], [9.486, 9.542, 14.195], [5.848, 7.968, 12.857], [0.018, 0.753, 10.388], [5.332, 4.414, 14.445], [3.012, 3.064, 16.894], [9.897, 6.897, 12.292], [7.783, 6.614, 12.141]]}, "structure_after_r2SCAN": {"cell_angstrom": [10.5, 10.5, 29.0], "elements": "O Si Si Si O O O Si O O O Si Si O Si O Si Si Si O Si O O Si O O O Si Si O O O O O Si O O Si O O Si O O O O Si O O Si O O O O Si O Si O O O Si Si O O Si O O O O O O O O Hf O O Hf O O O O Hf O O Hf Hf O Hf O O O Hf O Hf O O O O O Hf O Hf O O O Hf O O Hf O O Hf Hf O O Hf O O O O Hf Hf O O O O Hf O Hf O O Hf O O O Hf O O O Hf O Hf O O Hf O Sm Gd O O Sm O Sm O O Gd O O O O O Gd Sm O Gd", "tags": "11100011111001000110111001011001110001011000001100101011000001110010000121212211121221122211111221212111221211112122221122111122221211222222112111111111111111111111", "positions_angstrom": [[4.466, 4.253, 12.294], [3.649, 4.885, 11.074], [6.758, 6.906, 8.978], [1.159, 3.825, 5.838], [6.919, 7.622, 5.854], [6.469, 1.469, 6.075], [9.879, 4.229, 9.766], [8.177, 4.216, 10.058], [9.27, 9.769, 16.725], [0.193, 1.125, 15.077], [2.04, 4.822, 11.126], [8.874, 3.632, 6.164], [10.361, 4.846, 8.339], [4.884, 9.098, 10.574], [3.841, 4.795, 5.642], [1.033, 4.197, 7.425], [7.846, 0.888, 6.753], [7.025, 1.238, 9.74], [4.214, 10.4, 9.954], [4.77, 3.497, 5.243], [0.02, 5.438, 15.023], [7.594, 0.543, 11.048], [2.914, 1.046, 17.278], [8.081, 8.376, 6.738], [1.217, 0.791, 8.075], [0.21, 2.38, 12.654], [1.856, 8.238, 7.256], [5.489, 7.321, 14.336], [0.255, 0.069, 9.062], [8.982, 2.022, 6.457], [10.392, 9.069, 8.707], [8.268, 4.509, 11.641], [6.471, 7.295, 10.484], [-0.315, 3.933, 14.443], [2.26, 1.358, 6.972], [3.602, 4.779, 7.241], [3.718, 9.927, 8.465], [9.253, 0.165, 15.427], [2.317, 4.683, 5.05], [7.469, 2.828, 9.72], [2.412, 9.938, 12.398], [7.567, 8.204, 8.297], [1.594, 2.268, 5.823], [10.159, 4.002, 5.212], [4.715, 6.122, 5.32], [6.066, 3.047, 6.126], [4.08, 6.482, 10.987], [5.379, 1.03, 9.695], [0.318, 7.854, 7.731], [0.245, 6.421, 8.505], [2.938, 0.23, 10.981], [8.157, 9.908, 6.196], [4.017, 4.866, 16.491], [4.162, 3.597, 8.183], [8.185, 1.357, 15.422], [4.495, 7.916, 11.6], [7.372, 3.883, 5.602], [3.384, 2.216, 7.784], [7.768, 0.681, 8.338], [3.17, 9.232, 7.089], [5.41, 7.195, 6.33], [4.102, 4.079, 9.693], [7.584, 5.498, 9.256], [0.622, 2.532, 14.211], [5.585, 6.609, 7.845], [2.811, 0.039, 6.196], [0.786, 9.538, 12.351], [9.612, 7.793, 6.61], [8.996, 4.578, 7.486], [4.389, 8.449, 6.398], [5.712, 3.369, 7.698], [6.104, 7.994, 15.639], [3.465, 0.202, 23.408], [3.452, 9.168, 19.431], [4.937, 0.203, 22.024], [2.105, 10.614, 19.365], [2.172, 8.959, 23.781], [7.457, 7.201, 21.829], [8.939, 4.341, 16.995], [6.305, 8.862, 20.073], [2.21, 10.291, 15.837], [7.461, 3.702, 21.83], [2.116, 2.915, 14.609], [3.465, 3.702, 23.411], [6.049, 5.455, 22.315], [0.94, 9.018, 20.073], [-0.214, 5.401, 18.36], [4.932, 7.203, 22.021], [9.866, 1.952, 23.832], [9.866, 8.953, 23.834], [7.692, 2.793, 16.81], [2.658, 0.161, 13.815], [4.789, 5.238, 18.554], [6.331, 1.954, 20.288], [0.919, 5.516, 20.169], [2.212, 0.203, 21.823], [4.613, 8.951, 23.836], [8.704, 9.138, 19.508], [8.717, 3.702, 23.412], [4.066, 6.579, 14.384], [0.799, 5.456, 22.309], [3.752, 3.455, 18.738], [1.461, 1.894, 20.145], [1.123, 10.016, 17.702], [0.802, 1.954, 22.308], [-0.319, 7.205, 22.018], [6.677, 3.82, 15.492], [6.052, 1.952, 22.316], [9.299, 6.521, 14.953], [6.517, 6.018, 14.114], [7.44, 3.651, 19.774], [7.569, 7.198, 19.654], [4.937, 3.703, 22.024], [6.198, 5.412, 20.204], [0.801, 8.955, 22.307], [-0.314, 0.204, 22.018], [9.864, 5.454, 23.834], [4.61, 5.454, 23.837], [1.045, 7.162, 18.198], [2.193, 3.837, 19.862], [8.715, 7.203, 23.411], [7.463, 0.196, 21.831], [3.446, 5.562, 20.059], [8.731, 5.254, 19.675], [6.426, 3.931, 18.063], [7.355, 0.315, 19.565], [2.21, 3.705, 21.827], [8.72, 0.2, 23.41], [7.423, 5.455, 23.785], [7.426, 1.955, 23.786], [-0.346, 8.747, 18.229], [2.17, 5.458, 23.78], [8.356, 2.102, 18.748], [0.952, 3.748, 18.298], [6.05, 8.953, 22.314], [2.205, 7.212, 21.825], [-0.316, 3.705, 22.019], [2.173, 1.955, 23.78], [3.462, 7.204, 23.409], [4.614, 1.952, 23.837], [2.459, 7.332, 19.684], [3.73, 6.97, 18.08], [7.423, 8.952, 23.787], [0.021, 8.064, 13.672], [1.0, 6.125, 13.871], [5.19, 8.894, 17.77], [7.491, 6.022, 16.29], [3.13, 8.478, 12.325], [1.107, 8.592, 15.248], [2.63, 6.923, 16.098], [3.568, 9.016, 16.18], [9.388, 0.605, 12.262], [6.35, 6.812, 18.1], [8.969, 7.059, 17.927], [0.18, 4.802, 12.055], [6.426, 10.743, 17.914], [0.869, 5.367, 16.369], [9.181, 9.644, 14.1], [5.632, 7.996, 12.831], [-0.262, 0.861, 10.243], [4.854, 4.385, 14.408], [2.519, 3.19, 16.83], [9.64, 7.014, 12.169], [7.533, 6.526, 12.189]]}, "notes_on_the_results": {"known_limit": "Where our DFT code holds a lanthanide's 4f shell in the core, it uses pslibrary's PAW files with an added f projector. That projector was set by agreement with VASP, so a repeat in VASP isn't wholly independent. "}, "run_times": ["melt and quench of 2 cells with the learned potential PET-MAD, 64 runs (164 atoms): 3,923 to 6,856 s each on 4 vCPUs (AMD EPYC).", "r²SCAN relaxation in VASP, 127 runs (164 atoms): 1,276 to 7,498 s each on 16 vCPUs (AMD EPYC, Intel Xeon).", "HSE06 single point in VASP, 4 runs (164 atoms): 1,474 to 2,266 s each on 16 vCPUs (AMD EPYC)."]}